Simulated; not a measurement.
{"formula": "NiRh3Zn6", "space_group": "P2_1/m", "property": "relaxed structure and formation energy", "method": {"name": "r²SCAN", "program": "dft", "known_error": "On alloys and other crystals with few anions or none in our tests, it missed measured formation enthalpies by 0.05 eV per atom and volumes by 1.5% on average. Its competing phases and elements may have used any of our builds. Put on one zero, their energies agreed within 0.13 meV per atom in nine of ten, but about one magnetic run in fifty ended in another state."}, "notes": ["A learned potential took the relaxation's first steps, and DFT finished it. No distortion of lower symmetry was looked for, except any that an order of spins or orbitals brings, so the crystal may be unstable against one.", "The hull is built from a list of measured and predicted phases of these elements, in the same method. Most of those were relaxed by a learned potential and then loosely by DFT, which in a few left the potential's cell as it was.", "In our tests the cohesive energies of 22 transition metals missed by 0.4 eV per atom on average, and a compound carries its elements' errors in proportion.", "The states at the Fermi level are averaged over about 0.1 eV.", "A label such as Rh1 counts that element's sites, in the structure's order.", "The formation energy is relative to ferromagnetic fcc Ni, fcc Rh and hcp Zn.", "Our list of phases has no other structure of this formula, so none was compared."], "structure": {"cell": {"a": 7.138, "b": 4.249, "c": 9.098, "beta": 108.92}, "sites": [["Ni", "2e", 0.0455, 0.25, 0.4158], ["Rh", "2e", 0.2279, 0.25, 0.0079], ["Rh", "2e", 0.4523, 0.25, 0.6058], ["Rh", "2e", 0.6484, 0.25, 0.2109], ["Zn", "2e", 0.1419, 0.25, 0.7003], ["Zn", "2e", 0.3432, 0.25, 0.3117], ["Zn", "2e", 0.5362, 0.25, 0.9124], ["Zn", "2e", 0.7553, 0.25, 0.5087], ["Zn", "2e", 0.8383, 0.25, 0.8226], ["Zn", "2e", 0.9477, 0.25, 0.1289]], "relaxed_in": "r²SCAN", "before_relaxation": {"source": "a calculated one from the Alexandria database", "space_group": "P2_1/m", "cell": {"a": 7.227, "b": 4.322, "c": 9.29, "beta": 109.62}, "sites": [["Ni", "2e", 0.0428, 0.25, 0.4204], ["Rh", "2e", 0.2245, 0.25, 0.01], ["Rh", "2e", 0.4521, 0.25, 0.6086], ["Rh", "2e", 0.6463, 0.25, 0.2139], ["Zn", "2e", 0.1419, 0.25, 0.7036], ["Zn", "2e", 0.3411, 0.25, 0.3148], ["Zn", "2e", 0.5336, 0.25, 0.9158], ["Zn", "2e", 0.7533, 0.25, 0.5115], ["Zn", "2e", 0.8355, 0.25, 0.8275], ["Zn", "2e", 0.9466, 0.25, 0.1334]]}}, "values": {"formation_energy_eV_per_atom": -0.37, "energy_above_hull_meV_per_atom": 35, "cohesive_energy_eV_per_atom": 3.35, "band_gap_eV": 0.0, "states_at_fermi_level_per_eV_per_atom": 0.3, "unenhanced_sommerfeld_coefficient_mJ_per_K2_per_mol_of_atoms": 0.7, "density_g_per_cm3": 9.67, "volume_Å3_per_atom": 13.05, "magnetic_order": "none", "dimensions_of_bonding": 3, "is_polar": false, "nearest_neighbours_Å": {"Ni–Zn": 2.45, "Rh–Zn": 2.48, "Zn–Zn": 2.54}, "neighbours": {"Ni": "8 Zn at 2.45 to 2.59 Å, 2 Ni at 2.82 Å and 2 Rh at 2.84 and 2.86 Å [distorted anticuboctahedron]", "Rh1": "11 Zn at 2.57 to 2.75 Å and 1 Rh at 2.97 Å", "Rh2": "9 Zn at 2.53 to 2.82 Å, 1 Ni at 2.86 Å and 4 Rh (2 at 2.93 and 2 at 3.09 Å)", "Rh3": "8 Zn at 2.48 to 2.62 Å, 1 Ni at 2.84 Å and 3 Rh (2 at 2.93 and 1 at 2.97 Å)", "Zn1 and Zn4": "3 Ni at 2.45 to 2.55 Å, 4 Rh at 2.57 to 2.66 Å and 5 Zn at 2.72 to 2.91 Å", "Zn2": "5 Rh (1 at 2.53, 2 at 2.55 and 2 at 2.62 Å), 6 Zn at 2.58 to 2.91 Å and 1 Ni at 2.59 Å", "Zn3": "5 Zn at 2.54 to 2.96 Å and 7 Rh at 2.56 to 2.66 Å", "Zn5": "8 Zn at 2.54 to 2.74 Å and 4 Rh (3 at 2.75 and 1 at 2.82 Å) [anticuboctahedron]", "Zn6": "1 Ni at 2.47 Å, 4 Rh (1 at 2.48, 2 at 2.57 and 1 at 2.58 Å) and 7 Zn at 2.57 to 2.96 Å [anticuboctahedron]"}, "lowest_mixture_of_other_formulas": [{"formula": "RhZn2", "space_group": "Cmcm", "share_of_atoms": 0.6, "formation_energy_eV_per_atom": -0.428, "structure_is_from": "Alexandria"}, {"formula": "NiRhZn2", "space_group": "Fm-3m", "share_of_atoms": 0.4, "formation_energy_eV_per_atom": -0.37, "structure_is_from": "the Materials Project"}], "energy_above_that_mixture_meV_per_atom": 35}, "notes_on_the_results": {"notes": ["No lower state came from starting with parallel or opposed spins.", "Its electrons could fill whole bands, but these overlap the next by at least 1.99 eV."]}, "run_times": {"relaxation_and_ground_state": ["The learned potential PET-OMat, first guess at the structure, which DFT may not use (20 atoms): 10 s on 4 vCPUs (Intel Xeon).", "r²SCAN single point (20 atoms, 36 k-points, spin-polarised): 58 s on 4 vCPUs (Intel Xeon).", "r²SCAN single point, 11 runs: from 14 s (20 atoms, 120 k-points, light settings) to 50 s (40 atoms, 60 k-points, spin-polarised, light settings) on 16 vCPUs (Intel Xeon), summing to 5.9 min.", "r²SCAN relaxation (20 atoms, 144 k-points, 6 steps): 44 s on 16 vCPUs (Intel Xeon).", "r²SCAN single point with band energies (20 atoms, 168 k-points, bands at 252 k-points): 68 s on 16 vCPUs (Intel Xeon).", "Together these used 2.2 vCPU-hours."]}}